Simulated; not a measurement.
{"formula": "VO(AsO4)", "space_group": "Pnma", "property": "orbital make-up of the electronic states", "method": {"name": "r²SCAN, with Löwdin's projections of the states", "program": "our DFT code", "known_error": "In our tests on 61 crystals, our DFT code and VASP agreed within 0.05 eV on a centre and 1 point on a share nine times in ten, but another choice of orbitals often changes a share by 10 to 60% of itself, and typically moves a centre by 0.1 eV, or by 0.3 for an early metal's d and 0.7 for a metal's p."}, "notes": ["Our DFT code projects the states on free atoms' orbitals, made orthogonal by Löwdin's method, and our own script averages over energy, so counts and shares are approximate.", "A shell's centre is the mean energy of the middle 80% of its filled states, over all its element's atoms, and its marks are the means around their 10% and 90% points. Its count includes its share of the bonds, so a formally empty shell has one too.", "What a shell has below the lowest energy that is counted, as in the 2s bands of N, O and F, is left out, so its count can be short.", "Energies are from the valence-band top, and states are counted down to −12 eV, or −17 for As 4s. A shell may have gaps between its marks, so its centre is a mean and needn't be a level. Weight in a distant band can pull a mark far out, and the centre too.", "The shares of the highest filled and the lowest empty state are means over any states that are degenerate with them. Those within 0.3 eV can differ, since a flatter band nearby can outweigh that state.", "The rest of the states lies in shells that aren't named, such as most elements' outer s, or in no orbital, as between the atoms. Most metals' empty p shells aren't projected on, so their neighbours' counts and shares take in part of that weight.", "The remaining notes are on the crystal's structure and ground state.", "In our tests on thirteen oxides of pentavalent V, the gap in r²SCAN was from 13% narrower than the measured one to 30% wider, and more often wider."], "values": {"filled_shells": {"V 3d": {"electrons_per_atom": 2.9, "centre_eV": -3.51, "lower_mark_eV": -5.8, "upper_mark_eV": -1.8}, "As 4s": {"electrons_per_atom": 0.5, "centre_eV": -8.67, "lower_mark_eV": -8.9, "upper_mark_eV": -7.2}, "As 4p": {"electrons_per_atom": 1.1, "centre_eV": -4.87, "lower_mark_eV": -5.8, "upper_mark_eV": -2.0}, "O 2p": {"electrons_per_atom": 4.8, "centre_eV": -2.5, "lower_mark_eV": -5.8, "upper_mark_eV": -0.6}}, "shares_within_0.3_eV_of_the_valence_band_top_percent": {"O 2p": 98, "the rest": 1}, "shares_within_0.3_eV_of_the_conduction_band_bottom_percent": {"V 3d": 76, "O 2p": 18, "As 4p": 2, "As 4s": 1, "the rest": 2}, "shares_of_the_highest_filled_state_percent": {"O 2p": 99, "the rest": 1}, "shares_of_the_lowest_empty_state_percent": {"V 3d": 80, "O 2p": 13, "As 4p": 5, "the rest": 3}}, "structure": {"cell": {"a": 7.816, "b": 6.336, "c": 7.323}, "sites": [["V", "4c", 0.1714, 0.25, 0.2366], ["As", "4c", 0.3806, 0.25, 0.6187], ["O", "4c", 0.0632, 0.25, 0.0027], ["O", "4c", 0.2018, 0.25, 0.4874], ["O", "4c", 0.3625, 0.25, 0.1695], ["O", "8d", 0.1204, 0.54, 0.2575]], "relaxed_in": "r²SCAN", "starting_structure": "a calculated one from the Materials Cloud three-dimensional crystals database, as copied in the data set Massive Atomic Diversity"}, "ground_state": {"method": "r²SCAN", "program": "our DFT code", "energy_above_hull_meV_per_atom": 0, "magnetic_order": "none"}, "run_times": {"this_property": ["Our DFT code, r²SCAN single point with density of states (28 atoms, 4×4×4 k-mesh, 504-point k-mesh for the density of states): 35 s on 16 vCPUs (AMD EPYC)."]}}